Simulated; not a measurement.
{"title": "PH₂C(CH₃)₃(g) → PHC(CH₃)₃* + H*, at the two atoms of one dimer (bare Ga and bare As) on GaAs(001)-c(4×4)α", "sort": "dissociative adsorption", "process": "epitaxy on GaAs from the vapour, or its doping, pretreatment or contamination", "equation": "PH₂C(CH₃)₃(g) → PHC(CH₃)₃* + H*", "surface": "GaAs(001)-c(4×4)α: blocks of three Ga–As dimers on a whole layer of As. It is clean. The site is the two atoms of one dimer (Ga and As), which are bare. That dimer is the middle one of its block. In the equation, * marks a group on the surface.", "molecules": ["tert-butylphosphine"], "series": [{"series": "dissociative adsorption, as the face changes (reaction: PH₂C(CH₃)₃(g) → PHC(CH₃)₃* + H*; crystal: GaAs; cover of the other sites: none)", "what_changes": "the face", "here": "(001)-c(4×4)α, at the two atoms of one dimer (bare Ga and bare As)"}, {"series": "dissociative adsorption, as the reaction changes (crystal: GaAs; face: (001)-c(4×4)α; cover of the other sites: none; at the two atoms of one dimer (bare Ga and bare As))", "what_changes": "the reaction", "here": "PH₂C(CH₃)₃(g) → PHC(CH₃)₃* + H*"}], "method": {"slab": "The slab has 8 atomic layers, and was built at the bulk's r²SCAN+rVV10 lattice constants. Its lowest two layers are held, as is the underside's ending of H on three dangling bonds in four. The top's reconstruction and cover were chosen, and weren't tested against others. For this record DFT relaxed all but the 28 held atoms of the slab's 74 (Ga₂₇As₃₅H₁₂), in a periodic cell of 11.30 by 11.30 Å at 90° (1.28 nm²) that is 30 Å high.", "dft": "Plane-wave PAW DFT in our DFT code, with a cutoff of 510 eV (around which the plane waves fade out), a 2×2 mesh of k-points shifted from Γ by 0.5 and 0.5 of a step, Gaussian smearing of 0.02 eV and a dipole correction. Each gas is one molecule in a box, at the same cutoff. Structures were converged on r²SCAN+rVV10's own forces, to 0.03 eV/Å unless a doubt says otherwise, by our optimiser, in which a learned potential only chooses the next point. Each energy is then a single point with a search for lower electronic states, magnetic ones included. The values in HSE06-D3(BJ), rev-vdW-DF2 and RPBE are such single points on r²SCAN+rVV10's structures, and not those methods' own minima or saddles. RPBE has no dispersion term, so can put a state that dispersion binds, as it does a large adsorbed molecule, far too high.", "search": "Paths were searched with the potential PET-MAD (PET-MAD-S 1.6, learned from r²SCAN without spin), with D3(BJ) added. From 2 choices of reacting atoms it relaxed 112 poses with the bonds half made, tried to climb from 17 of them to saddles, and drove the bonds from 10 other starts, and found 20 paths, repeats included. The choices were of these sorts: PHC(CH₃)₃ goes to the Ga atom and H to the As atom; PHC(CH₃)₃ goes to the As atom and H to the Ga atom. 5 of the lowest paths were then tried in DFT. The record gives one that runs downhill from the gas if there is one, and otherwise the lowest, preferring those without side reactions. Each saddle has a negative curvature in DFT, and was followed down on both sides. A lower path, or another reaction altogether, may exist. Any barrier between the gas and the path's start wasn't searched for in DFT.", "zero_point_terms": "They are harmonic, from the vibrations of 10 atoms at and around the reacting bonds, with all the others held. Each is for r²SCAN+rVV10's own states, and needn't suit a method whose value is between others. None is given for a value whose free molecule isn't wholly among those atoms.", "warnings": "The optimiser's points go through the program's interface for dynamics, which can warn of a trajectory's energy whenever the search jumps to an unrelated structure. A real change of electronic state at a given structure shows against its single point, and is then listed as a doubt."}, "known_errors": ["This sort of step missed our check against measurements. Against 3 measured activation energies of hydrides' and HCl's sticking on Si(001) and Ge(001), with zero-point terms added and the lowest of our mechanisms for each, r²SCAN+rVV10 was off by 0.33 eV on average (98% of their mean size), and too low in each. On the same structures the error was 0.26 eV (77%) in HSE06-D3(BJ), 0.21 eV (62%) in rev-vdW-DF2, 0.19 eV (57%) in RPBE. An apparent activation energy of sticking is only a rough measure of the saddle's energy from the gas.", "In 94 random steps of this kind, a second search with two to four times the tries found a path more than 0.1 eV lower, or one with no barrier, in 6, where barriers averaged 1.0 eV. Six slower ones hadn't ended, and neither search can find a mechanism that wasn't among its routes.", "On our structures, mostly of non-metals, VASP's single points repeated 133 of r²SCAN+rVV10's barriers to 0.008 eV on average (1% of their mean size), and 159 reaction energies to 0.012 eV (1%). A finer k-mesh moved such values by under 0.01 eV on average (under 1%), and by 0.17 eV at most.", "Energies are electronic ones, extrapolated to no smearing, with no zero-point, thermal or entropy terms and no spin–orbit coupling. They hold for this slab and coverage, and the slab's size wasn't varied for this case."], "reacting_bonds": {"site_and_mechanism": "PHC(CH₃)₃ goes to the Ga atom and H to the As atom", "bonds_to_form": ["P75–Ga4", "H89–As6"], "bonds_to_break": ["P75–H89"]}, "outcome": "One saddle was found on the path.", "values": [{"quantity": "barrier", "definition": "The energy of the saddle less that of the path's start.", "eV": {"r²SCAN+rVV10": 1.52, "HSE06-D3(BJ)": 1.58, "rev-vdW-DF2": 1.43, "RPBE": 1.3}, "agreement": "The slab's 3 methods with dispersion span 0.15 eV, or 10% of r²SCAN+rVV10's value.", "zero_point_term_to_add_eV": {"r²SCAN+rVV10": -0.12}}, {"quantity": "saddle's energy from the gas", "definition": "The energy of the saddle less that of the reactants apart. It's negative where the saddle lies below the gas's level.", "eV": {"r²SCAN+rVV10": 0.16, "HSE06-D3(BJ)": 0.05, "rev-vdW-DF2": 0.33, "RPBE": 0.98}, "agreement": "The slab's 3 methods with dispersion agree on the sign, and span 0.28 eV, or 175% of r²SCAN+rVV10's value. RPBE, without dispersion, has the same sign as r²SCAN+rVV10."}, {"quantity": "reverse barrier", "definition": "The energy of the saddle less that of the path's end.", "eV": {"r²SCAN+rVV10": 0.85, "HSE06-D3(BJ)": 0.92, "rev-vdW-DF2": 0.82, "RPBE": 0.7}, "agreement": "The slab's 3 methods with dispersion span 0.10 eV, or 12% of r²SCAN+rVV10's value.", "zero_point_term_to_add_eV": {"r²SCAN+rVV10": -0.07}}, {"quantity": "adsorption energy", "definition": "The energy of the path's start less that of the reactants apart. It's negative where the gas binds, before it reacts. Only places near the reacting sites were searched.", "eV": {"r²SCAN+rVV10": -1.35, "HSE06-D3(BJ)": -1.53, "rev-vdW-DF2": -1.11, "RPBE": -0.32}, "agreement": "The slab's 3 methods with dispersion agree on the sign, and span 0.42 eV, or 31% of r²SCAN+rVV10's value. RPBE, without dispersion, has the same sign as r²SCAN+rVV10."}, {"quantity": "reaction energy", "definition": "The energy of the path's end less that of the reactants apart. It's negative where the step releases energy. The product is the minimum in which this path ends, and may not be the lowest.", "eV": {"r²SCAN+rVV10": -0.69, "HSE06-D3(BJ)": -0.88, "rev-vdW-DF2": -0.49, "RPBE": 0.28}, "agreement": "The slab's 3 methods with dispersion agree on the sign, and span 0.39 eV, or 57% of r²SCAN+rVV10's value. RPBE, without dispersion, has the opposite sign to r²SCAN+rVV10."}], "rate_constants": {"about": "log₁₀ of rates in s⁻¹ over one saddle at one site, by harmonic transition-state theory. Each takes its method's energies, and r²SCAN+rVV10's quantum vibrations of the atoms that the zero-point terms cover, with those under 50 cm⁻¹ raised to that. The spread is that of the methods with dispersion. It isn't the whole error, since tunnelling, other paths, anharmonic motion and the other atoms' entropy are left out. None is given where a barrier is too low for the theory, or from a molecule that the method binds by under 3kT. They haven't been checked against measurements, and aren't rates of growth or etching.", "tables": [{"of": "From the path's start over the saddle. The molecule can desorb instead, so this doesn't rank gases by how readily they react.", "rates": [{"celsius": 400, "log10_per_second": {"r²SCAN+rVV10": 2.3, "HSE06-D3(BJ)": 1.8, "rev-vdW-DF2": 3.0, "RPBE": 3.9}, "spread_in_decades": 1.2}, {"celsius": 550, "log10_per_second": {"r²SCAN+rVV10": 4.3, "HSE06-D3(BJ)": 3.9, "rev-vdW-DF2": 4.8, "RPBE": 5.6}, "spread_in_decades": 0.9}, {"celsius": 700, "log10_per_second": {"r²SCAN+rVV10": 5.6, "HSE06-D3(BJ)": 5.3, "rev-vdW-DF2": 6.1, "RPBE": 6.8}, "spread_in_decades": 0.8}]}, {"of": "Backwards from the path's end over the saddle.", "rates": [{"celsius": 400, "log10_per_second": {"r²SCAN+rVV10": 6.8, "HSE06-D3(BJ)": 6.3, "rev-vdW-DF2": 7.1, "RPBE": 8.0}, "spread_in_decades": 0.8}, {"celsius": 550, "log10_per_second": {"r²SCAN+rVV10": 7.9, "HSE06-D3(BJ)": 7.5, "rev-vdW-DF2": 8.1, "RPBE": 8.9}, "spread_in_decades": 0.6}, {"celsius": 700, "log10_per_second": {"r²SCAN+rVV10": 8.7, "HSE06-D3(BJ)": 8.3, "rev-vdW-DF2": 8.9, "RPBE": 9.5}, "spread_in_decades": 0.6}]}]}, "states": {"about": "All of these are r²SCAN+rVV10's, unless a key names another method. An atom's number is its place in the cell, and a bonded neighbour is any atom within about 1.3 times the sum of the covalent radii, which at a saddle can be a mere contact. Energies count from the surface before the step, with any arriving gas far away. An imaginary wavenumber is from DFT's curvature along a direction that the optimiser's model gave, so its size is a lower limit. Stiff vibrations are the harmonic ones above 1300 cm⁻¹, of the atoms around the reacting bonds alone. Bader's charges are left out where their basins were doubtful, and on a slab with covalent bonds between like atoms, where their signs can mislead. Löwdin's are on another scale, and are too positive by the electrons that their orbitals miss, as their mean shows. A slab's gap and edges are those of the whole thin slab at its k-points, surface states and underside included, so they aren't the material's own. Those points omit Γ, so they can overstate even the slab's gap, and serve only to compare states. Where a molecule has no bound empty level, its LUMO is a state of its box. The dipole is the whole cell's, and is positive where its positive end is on top.", "in_order": [{"state": "the surface before the step", "is": "a minimum", "bonded_neighbours_Å": {"Ga4": "As10 2.40, As11 2.40, As6 2.47", "As6": "Ga4 2.47, As12 2.50, As14 2.51"}, "loewdin_charges_e": {"Ga4": 0.25, "As6": 0.02, "mean of all atoms": 0.03}, "gap_eV": {"r²SCAN+rVV10": 1.15, "HSE06-D3(BJ)": 1.59}, "band_edges_from_the_vacuum_eV": {"r²SCAN+rVV10": {"highest_filled": -4.95, "lowest_empty": -3.79}, "HSE06-D3(BJ)": {"highest_filled": -5.14, "lowest_empty": -3.54}}, "dipole_e_Å": -0.17}, {"state": "the arriving gas", "is": "a molecule of PC₄H₁₁", "lengths_Å": {"P75–H89": 1.42}, "stiff_vibrations_per_cm": [2367, 2375], "bonded_neighbours_Å": {"P75": "H90 1.42, H89 1.42, C76 1.88", "H89": "P75 1.42"}, "loewdin_charges_e": {"P75": 0.2, "H89": 0.01, "mean of all atoms": 0.03}, "homo_lumo_gap_eV": {"r²SCAN+rVV10": 5.8, "HSE06-D3(BJ)": 6.06}}, {"state": "the path's start", "is": "a minimum", "energy_eV": -1.35, "lengths_Å": {"P75–Ga4": 2.44, "H89–As6": 3.81, "P75–H89": 1.41}, "stiff_vibrations_per_cm": [2421, 2438], "bonded_neighbours_Å": {"Ga4": "As11 2.43, As10 2.44, As6 2.50, P75 2.44", "As6": "As12 2.49, As14 2.49, Ga4 2.50", "P75": "H90 1.41, H89 1.41, C76 1.85, Ga4 2.44", "H89": "P75 1.41"}, "loewdin_charges_e": {"Ga4": 0.05, "As6": -0.04, "P75": 0.53, "H89": 0.04, "mean of all atoms": 0.03}, "gap_eV": {"r²SCAN+rVV10": 1.15, "HSE06-D3(BJ)": 1.6}, "dipole_e_Å": 0.61}, {"state": "the saddle", "is": "a saddle", "energy_eV": 0.16, "lengths_Å": {"P75–Ga4": 2.34, "H89–As6": 1.74, "P75–H89": 1.86}, "angles_deg": {"H89–P75–Ga4": 80, "P75–H89–As6": 121}, "imaginary_wavenumber_per_cm": 756, "stiff_vibrations_per_cm": [2392], "bonded_neighbours_Å": {"Ga4": "P75 2.34, As11 2.42, As10 2.42, As6 2.51", "As6": "H89 1.74, As14 2.48, As12 2.49, Ga4 2.51", "P75": "H90 1.42, C76 1.89, Ga4 2.34", "H89": "As6 1.74"}, "loewdin_charges_e": {"Ga4": 0.07, "As6": 0.06, "P75": 0.22, "H89": 0.06, "mean of all atoms": 0.03}, "gap_eV": {"r²SCAN+rVV10": 1.04, "HSE06-D3(BJ)": 1.48}, "dipole_e_Å": 0.29}, {"state": "the path's end", "is": "a minimum", "energy_eV": -0.69, "lengths_Å": {"P75–Ga4": 2.32, "H89–As6": 1.51, "P75–H89": 3.88}, "stiff_vibrations_per_cm": [2172, 2343], "bonded_neighbours_Å": {"Ga4": "P75 2.32, As11 2.45, As10 2.46, As6 2.62", "As6": "H89 1.51, As12 2.47, As14 2.47, Ga4 2.62", "P75": "H90 1.43, C76 1.89, Ga4 2.32", "H89": "As6 1.51"}, "loewdin_charges_e": {"Ga4": 0.11, "As6": 0.22, "P75": 0.11, "H89": 0.06, "mean of all atoms": 0.03}, "gap_eV": {"r²SCAN+rVV10": 1.05, "HSE06-D3(BJ)": 1.5}, "dipole_e_Å": -0.03}]}, "structures": {"about": "Positions in Å of the reacting groups and the atoms that hold them, with the vacuum along +z. The slab is periodic in its plane, so two bonded atoms may be printed a cell apart. The minima and saddles are r²SCAN+rVV10's.", "the path's start": "Ga4 6.43 6.46 16.46; As6 8.20 8.20 16.76; As10 7.12 4.35 15.46; As11 4.35 7.14 15.40; As12 9.84 7.10 15.25; As14 7.10 9.85 15.25; P75 5.87 6.03 18.80; C76 4.37 5.09 19.31; C77 4.44 4.79 20.81; H78 3.55 4.24 21.11; H79 5.31 4.18 21.06; H80 4.49 5.71 21.40; C81 3.13 5.93 18.99; H82 2.24 5.37 19.27; H83 3.13 6.87 19.55; H84 3.06 6.15 17.93; C85 4.36 3.79 18.50; H86 3.48 3.20 18.77; H87 4.29 3.99 17.43; H88 5.24 3.18 18.68; H89 5.83 7.21 19.58; H90 6.93 5.37 19.45", "the saddle": "Ga4 6.27 6.30 16.53; As6 8.06 8.07 16.52; As10 7.12 4.32 15.44; As11 4.31 7.13 15.39; As12 9.94 7.05 15.24; As14 7.04 9.92 15.24; P75 6.42 6.73 18.83; C76 4.93 6.19 19.86; C77 5.28 6.32 21.34; H78 4.42 6.04 21.95; H79 6.11 5.67 21.61; H80 5.56 7.35 21.60; C81 3.76 7.11 19.50; H82 2.89 6.84 20.10; H83 4.00 8.16 19.71; H84 3.49 7.01 18.45; C85 4.58 4.74 19.51; H86 3.73 4.42 20.12; H87 4.30 4.64 18.46; H88 5.42 4.07 19.72; H89 7.61 8.01 18.20; H90 7.41 5.80 19.23", "the path's end": "Ga4 6.18 6.22 16.79; As6 8.04 8.04 16.46; As10 7.11 4.37 15.46; As11 4.37 7.12 15.41; As12 9.93 7.05 15.22; As14 7.05 9.93 15.21; P75 5.90 6.28 19.09; C76 4.45 5.09 19.36; C77 4.51 4.67 20.83; H78 3.66 4.03 21.06; H79 5.43 4.11 21.05; H80 4.48 5.54 21.50; C81 3.16 5.87 19.10; H82 2.30 5.22 19.30; H83 3.09 6.75 19.73; H84 3.08 6.18 18.05; C85 4.51 3.86 18.46; H86 3.68 3.17 18.71; H87 4.39 4.12 17.41; H88 5.45 3.31 18.57; H89 8.65 8.65 17.70; H90 6.95 5.35 19.32"}, "run_times": ["relaxations with the learned potential PET-MAD and D3(BJ) (74 atoms): 33 s on 8 vCPUs (Intel Xeon).", "search for the step's paths with the learned potential PET-MAD and D3(BJ) (90 atoms): 1,453 s on 16 vCPUs (Intel Xeon).", "r²SCAN+rVV10 relaxation in our DFT code, with the learned potential PET-MAD choosing the steps, 4 runs (74 to 90 atoms): 101 to 362 s each on 16 vCPUs (AMD EPYC, Intel Xeon).", "r²SCAN+rVV10 single point in our DFT code, with a search for lower electronic states, 7 runs (74 to 90 atoms): 177 to 463 s each on 16 vCPUs (Intel Xeon).", "r²SCAN+rVV10 relaxation of a molecule in our DFT code, with the learned potential PET-MAD choosing the steps (16 atoms): 19 s on 8 vCPUs (AMD EPYC).", "r²SCAN+rVV10 single point of a molecule in our DFT code, with a search for lower electronic states (16 atoms): 26 s on 8 vCPUs (AMD EPYC).", "r²SCAN+rVV10 search for saddles and their ends in our DFT code, with the learned potential PET-MAD choosing the steps (90 atoms): 2,462 s on 16 vCPUs (Intel Xeon).", "rev-vdW-DF2 single point of a molecule in our DFT code, with a search for lower electronic states (16 atoms): 16 s on 8 vCPUs (AMD EPYC).", "RPBE single point of a molecule in our DFT code, with a search for lower electronic states (16 atoms): 11 s on 8 vCPUs (AMD EPYC).", "HSE06-D3(BJ) single point of a molecule in our DFT code, with a search for lower electronic states (16 atoms): 23 s on 8 vCPUs (AMD EPYC).", "rev-vdW-DF2 single point in our DFT code, with a search for lower electronic states (74 atoms): 177 s on 16 vCPUs (Intel Xeon).", "RPBE single point in our DFT code, with a search for lower electronic states (74 atoms): 233 s on 16 vCPUs (Intel Xeon).", "HSE06-D3(BJ) single point in our DFT code, with a search for lower electronic states (74 atoms): 36 s on one H100.", "rev-vdW-DF2 single points on 3 structures in our DFT code, with a search for lower electronic states (90 atoms): 798 s on 16 vCPUs (Intel Xeon).", "RPBE single points on 3 structures in our DFT code, with a search for lower electronic states (90 atoms): 984 s on 16 vCPUs (Intel Xeon).", "HSE06-D3(BJ) single points on 3 structures in our DFT code, with a search for lower electronic states (90 atoms): 77 s on one H100.", "r²SCAN+rVV10 force constants by finite differences in our DFT code, 4 runs (74 to 90 atoms): 839 to 3,610 s each on 16 vCPUs (AMD EPYC, Intel Xeon).", "r²SCAN+rVV10 force constants by finite differences in our DFT code (16 atoms): 73 s on 8 vCPUs (AMD EPYC)."]}